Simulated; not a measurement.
{"formula": "ZrCu2", "space_group": "Cmcm", "property": "Bader charges", "method": {"name": "r²SCAN, with Bader's analysis of the density", "program": "our DFT code", "known_error": "In our tests on over 100 crystals, our DFT code's and VASP's mean charges of an element differed by 0.01 e in the median, and by about 0.3 e at most, in perchlorates, where our DFT code's match a calculation with all the electrons."}, "notes": ["A Bader charge is not an oxidation state: in a salt it's usually smaller, and in an alloy it also counts how the atoms share the space.", "Our own script averages the atoms' charges, and gives any maximum of the density on a bond between two like atoms of a non-metal or metalloid to those atoms.", "Electrons between the atoms, as in an electride, count as an atom's unless the density has a maximum there."], "caution": "The crystal's structure or ground state is in some doubt; see the notes after the results.", "values": {"mean_charges_e": {"Zr": 1.34, "Cu": -0.67}, "mean_basin_volumes_Å3": {"Zr": 14.7, "Cu": 15.4}}, "structure": {"cell": {"a": 8.466, "b": 4.687, "c": 4.593}, "sites": [["Zr", "4c", 0, 0.2308, 0.25], ["Cu", "8g", 0.1815, 0.7077, 0.25]], "relaxed_in": "r²SCAN", "starting_structure": "a calculated one from the Materials Project"}, "ground_state": {"method": "r²SCAN", "program": "our DFT code", "energy_above_hull_meV_per_atom": 66, "magnetic_order": "none"}, "notes_on_the_results": {"notes": ["The remaining notes are on the crystal's structure and ground state.", "Another structure of this formula, one from Alexandria in space group P6/mmm, lies 43 meV per atom below the crystal."]}, "run_times": {"this_property": ["Our DFT code, r²SCAN single point with Bader charges (6 atoms, 972 k-points): 23 s on 4 vCPUs (Intel Xeon)."]}}